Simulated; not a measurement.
{"formula": "YAl2N3", "space_group": "Cmc2_1", "property": "band gap", "method": {"name": "HSE06, without phonons or spin–orbit coupling, but for the values that name the coupling", "program": "dft", "known_error": "In our tests on 150 semiconductors to which it gave 1 to 4 eV, HSE06 missed the measured gap by 0.3 eV on average, and was up to about 1 eV too narrow in ionic ones."}, "notes": ["Coordinates of k are in the reciprocal axes of the conventional cell."], "structure": {"cell": {"a": 10.126, "b": 5.737, "c": 5.126}, "sites": [["Y", "4a", 0, 0.1934, 0], ["Al", "8b", 0.1756, 0.3348, 0.4737], ["N", "4a", 0, 0.2114, 0.5281], ["N", "8b", 0.1942, 0.3622, 0.1092]], "relaxed_in": "r²SCAN", "starting_structure": "a calculated one from the Materials Project"}, "values": {"band_gap_eV": 3.38, "gap_type": "indirect", "valence_top_at": "zone-boundary point k = (1, 0, 0)", "conduction_bottom_at": "Γ", "least_direct_gap_eV": 3.55, "least_direct_gap_at": "Γ", "band_gap_with_spin_orbit_eV": 3.38}, "ground_state": {"method": "r²SCAN", "program": "dft", "energy_above_hull_meV_per_atom": 99, "band_gap_eV": 2.64, "magnetic_order": "none"}, "notes_on_the_results": {"notes": ["Spin–orbit coupling doesn't change the gap in r²SCAN on this structure, and so is taken not to change HSE06's."]}, "run_times": {"this_property": ["HSE06 single point (12 atoms, 64 k-points): 9 s on 16 vCPUs (AMD EPYC).", "r²SCAN+SOC single point with band energies (12 atoms, 72 k-points, with a search for the band edges over many further k-points): 13 s on 16 vCPUs (AMD EPYC).", "Together these used 5.9 vCPU-minutes.", "Of these, the runs added for a study of the band edges with spin–orbit coupling (methods run: r²SCAN+SOC) used 3.5 vCPU-minutes.", "A calculation may also rest on runs that weren't added for it."]}}